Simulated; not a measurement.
{"formula": "Mn2GeO4", "space_group": "Pbam", "property": "Bader charges", "method": {"name": "r²SCAN+U (U = 1.7 eV on Mn), with Bader's analysis of the density", "program": "our DFT code", "known_error": "In our tests on over 100 crystals, our DFT code's and VASP's mean charges of an element differed by 0.01 e in the median, and by about 0.3 e at most, in perchlorates, where our DFT code's match a calculation with all the electrons."}, "notes": ["A Bader charge is not an oxidation state: in a salt it's usually smaller, and in an alloy it also counts how the atoms share the space.", "Our own script averages the atoms' charges, and gives any maximum of the density on a bond between two like atoms of a non-metal or metalloid to those atoms.", "The remaining notes are on the crystal's structure and ground state.", "The measured crystal that matches it was made under high pressure, and may be only metastable at normal pressure.", "A real form can lie above another if it is made at high pressure or temperature. DFT can also misrank two forms, as r²SCAN puts rutile above anatase, and hcp Co above bcc.", "In our tests on oxides of divalent Mn or Ni, the gap in r²SCAN with a U was mostly too narrow, by up to 1.8 eV.", "r²SCAN+U can choose the wrong magnetic order, or give one to a crystal that really has none."], "caution": "The crystal's structure or ground state is in some doubt; see the notes after the results.", "structure": {"cell": {"a": 5.251, "b": 9.352, "c": 2.943}, "sites": [["Mn", "4g", 0.0609, 0.3235, 0], ["Ge", "2b", 0, 0, 0.5], ["O", "4g", 0.2302, 0.0431, 0], ["O", "4h", 0.1303, 0.8139, 0.5]], "relaxed_in": "r²SCAN+U (U = 1.7 eV on Mn)", "starting_structure": "a measured one from the Crystallography Open Database"}, "values": {"mean_charges_e": {"Mn": 1.51, "Ge": 2.49, "O": -1.38}, "mean_basin_volumes_Å3": {"Mn": 9.8, "Ge": 6.3, "O": 11.6}}, "ground_state": {"method": "r²SCAN+U", "program": "our DFT code", "energy_above_hull_meV_per_atom": 17, "magnetic_order": "antiferromagnetic"}, "notes_on_the_results": {"notes": ["The remaining notes are on the crystal's structure and ground state.", "The crystal lies 17 meV per atom above another structure of this formula, a measured one (COD 9000261) in space group Imma.", "In rougher runs, whose k-points may differ, another magnetic order has nearly the lowest one's energy, and a gap in r²SCAN+U that is about 0.7 eV wider."]}, "run_times": {"this_property": ["Our DFT code, r²SCAN+U single point with Bader charges (28 atoms, 144 k-points, spin-polarised): 61 s on 16 vCPUs (AMD EPYC)."]}}